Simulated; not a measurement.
{"material": "amorphous Ge₃₈Te₆₂", "nominal_atomic_percent": {"Ge": 38.0, "Te": 62.0}, "how_its_cells_were_made": "A learned potential (a NEP) cooled 6 melts of about 100 atoms (starting temperature 1200 K) at 0.7 to 2.1 K/ps, under 0.3 GPa, and another, PET-MAD, annealed them. VASP, in r²SCAN+rVV10 without spin, then relaxed each glass's atoms and volume at 0 K. The melts were cooled under a load, which was chosen to bring six trial glasses near their measured densities. So fast a quench leaves more disorder than a real glass has, and the composition may really crystallise or unmix.", "cells": 4, "density": {"method": "The volume that VASP's r²SCAN+rVV10 gave after the learned potential's quench.", "known_error": "It was about 4% under the measured density in 32 chalcogenide glasses and films.", "g_per_cm3": 5.41}, "thermal_conductivity": {"method": "Calculated by the harmonic theory of Allen and Feldman, in r²SCAN+rVV10 without spin, by our plane-wave PAW DFT code. That relaxed each cell's atoms again at its volume, to 0.003 eV/Å, and found its force constants by perturbation theory, at 300 eV and Γ. They were interpolated to 4×4×4 wavevectors. The long-ranged forces of the Born charges are left out in every cell, and the levels there are smeared by 0.05 eV. A mode's diffusivity sums its couplings to the others by the heat flux, and we gave that sum's delta function a Gaussian's standard deviation of 0.29 to 0.3 meV, which is four spacings of the lower half of the modes. The modes have Bose–Einstein statistics, and the structure is frozen at every temperature. Anharmonicity, the long free paths of sound waves, any electrons' heat and a film's interfaces are left out.", "known_error": "It usually reads low, and it failed its check on changes. For about 35 chalcogenide glasses and films at room temperature, it gave a median of about 0.75 of the measured value, and 0.6 to 1.15 for eight in ten. Most bulk selenides read about 0.7, as did Ge₂Sb₂Te₅, the best-measured film, while one laboratory's films and two Te-rich glasses mostly read high. It followed the changes among bulk Ge–Ga–Se glasses, but among like tellurides it did worse than assuming none. Other temperatures are unchecked, and many such glasses soften or crystallise below 600 K.", "numerical_tests": "In tests on about ten chalcogenide cells, another k-point moved the value at 300 K by up to 4%, and the recommended 500 eV by about 1% at most. Leaving out the Born charges' forces lowered it by 2 to 6%. VASP's force constants, with our own sum, gave 7% more in one cell. Twice the atoms moved GeSe₂'s by −1 ± 3%.", "cautions": ["Some of these results are doubtful; see the notes after them."], "at_300_k_w_per_m_k": 0.144, "its_standard_error_over_the_cells": 0.004, "by_cell_at_300_k_w_per_m_k": {"1": 0.142, "2": 0.133, "3": 0.148, "4": 0.152}, "thermal_diffusivity_at_300_k_mm2_per_s": 0.117, "by_temperature_w_per_m_k": {"100 K": 0.135, "150 K": 0.14, "200 K": 0.142, "250 K": 0.143, "300 K": 0.144, "400 K": 0.145, "500 K": 0.145, "600 K": 0.145}, "notes_on_the_results": {"cautions": ["In cell 2, some interpolated modes away from Γ are imaginary, and are left out.", "Cell 3: It had an imaginary mode of 0.4 cm⁻¹ at Γ, and was pushed along that and relaxed again.", "Cell 3: Its response to a field was very uneven, or off by over 10% by the program's estimate, so it was run again without the field."]}}, "minimum_thermal_conductivity": {"method": "Cahill and Pohl's formula, for comparison, with the speeds of sound from Voigt's averages of VASP's r²SCAN+rVV10 elastic constants. For those a learned potential proposed how the ions follow a strain.", "known_error": "It reads high. For about 35 chalcogenides, the value at 300 K was a median 1.3 times the measured one, and 1.1 to 2.1 for eight in ten. Such cells' Young's moduli average about 14% under the measured ones, so the speeds are probably a little low.", "longitudinal_and_transverse_speeds_km_per_s": [2.3, 1.26], "at_300_k_w_per_m_k": 0.26, "at_high_temperature_w_per_m_k": 0.26}, "thermodynamics": {"method": "Our harmonic sums over the same r²SCAN+rVV10 modes of our DFT code, at constant volume.", "known_error": "They weren't checked against measurements. They leave out anharmonicity, expansion, the glass transition and the configurational entropy.", "heat_capacity_j_per_g_k": {"100 K": 0.185, "150 K": 0.208, "200 K": 0.219, "250 K": 0.224, "300 K": 0.227, "400 K": 0.23, "500 K": 0.231, "600 K": 0.232}, "vibrational_entropy_at_300_k_j_per_k_and_mole_of_atoms": 46.7, "zero_point_energy_mev_per_atom": 20.4}, "vibrations": {"method": "Our sums over the same harmonic r²SCAN+rVV10 modes and Allen–Feldman diffusivities of our DFT code, with the cells pooled. A participation ratio is 1 where all atoms share a mode's energy equally.", "known_error": "They weren't checked against measurements. In four cells of various glasses, VASP's wavenumbers agreed within about 5 cm⁻¹ (root mean square). So small a cell describes the lowest band poorly, and overstates a localised mode's participation ratio.", "columns": ["per cent of the modes", "their mean diffusivity in mm²/s", "per cent of the conductivity at 300 K", "their mean participation ratio at Γ"], "by_wavenumber_per_cm": {"0 to 20": [2.9, 0.492, 12.4, 0.32], "20 to 40": [10.4, 0.289, 26.5, 0.46], "40 to 60": [15.2, 0.199, 26.5, 0.47], "60 to 80": [16.1, 0.138, 19.4, 0.46], "80 to 100": [9.5, 0.078, 6.5, 0.34], "100 to 120": [5.5, 0.038, 1.8, 0.17], "120 to 140": [7.1, 0.037, 2.3, 0.18], "140 to 160": [7.1, 0.028, 1.7, 0.14], "160 to 180": [6.9, 0.018, 1.0, 0.1], "180 to 200": [5.8, 0.014, 0.7, 0.09], "200 to 220": [6.4, 0.013, 0.7, 0.08], "220 to 240": [6.0, 0.014, 0.7, 0.08], "240 to 260": [0.9, 0.004, 0.0, 0.03], "260 to 280": [0.2, 0.0, 0.0, 0.02], "280 to 300": [0.1, 0.0, 0.0, 0.02]}}, "notes_on_the_results": {"remarks": ["3 of the 6 melts showed Bragg peaks at first, and ended amorphous only when cooled again, faster.", "2 of the 6 melts ended with crystallites or stacked layers, and are left out."]}, "run_times": ["r²SCAN+rVV10 relaxation, perturbation theory and Allen–Feldman sums in our DFT code, 4 runs (100 atoms): 1,176 to 2,893 s each on 16 vCPUs (AMD EPYC).", "r²SCAN+rVV10 relaxation, perturbation theory with a field and Allen–Feldman sums in our DFT code (100 atoms): 5,453 s on 16 vCPUs (AMD EPYC)."]}